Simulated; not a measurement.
{"formula": "MoS2", "space_group": "P6_3/mmc", "property": "point defect", "of": {"defect": "As on Mo's site"}, "method": {"name": "r²SCAN+rVV10 supercell at one k-point, searched from several starting structures in PBEsol, corrected for its size, and set against HSE06's band edges, with the energies of the states that are stable or nearly so from a larger supercell of 114 atoms", "program": "VASP 6.6.1, with our DFT code for the band edges and the permittivity, and pydefect 0.10.1 for the correction", "known_error": "This sort of defect wasn't checked systematically, but donors' levels deeper than 0.1 eV were 0.4 eV from measured ones on average, and anion vacancies' 0.6 eV; formation energies were 0.5 eV off for Schottky and Frenkel pairs, nearly all in halides, and a like calculation of neutral oxygen vacancies was 0.8 eV off; those tests had no larger supercell."}, "notes": ["Charges from +1 to −3 were calculated, in a supercell of 54 atoms whose images lie 9.5 Å apart. There, at one mean-value k-point, away from Γ, VASP relaxed 21 defect structures with PBEsol, and then, with r²SCAN+rVV10, the best at each charge that the defect held. A relaxation stops, often at its first step in the second functional, once it is predicted to gain under 4 meV more in the first or 8 meV in the second, and that gain is counted. One that runs out of steps may have up to 50 meV left. The size correction (after Kumagai and Oba) uses a static permittivity of 5.8 to 14.8 by axis."], "caution": "Some of these results are doubtful; see the notes after them.", "structure": {"cell": {"a": 3.173, "c": 12.435}, "sites": [["Mo", "2c", "1/3", "2/3", 0.25], ["S", "4f", "1/3", "2/3", 0.6249]], "relaxed_in": "r²SCAN+rVV10", "starting_structure": "a measured one from the Crystallography Open Database"}, "values": {"host_band_gap_eV": 1.47, "stable_charges": [0, -1, -2], "transition_levels": [{"charges": "0/-1", "above_valence_band_eV": 0.37, "below_conduction_band_eV": 1.1}, {"charges": "-1/-2", "above_valence_band_eV": 1.38, "below_conduction_band_eV": 0.1}], "formation_energy_with_fermi_level_at_valence_band_top_eV": {"0": 3.18, "-1": 3.55, "-2": 4.92}, "formation_energy_with_fermi_level_in_mid_gap_eV": 2.81, "growth_for_these_energies": {"favours_the_defect": "most", "chemical_potentials_from_elements_at_0_K_eV": {"As": -0.43, "Mo": -2.97}, "in_equilibrium_with": ["elemental S", "solid As₂S₃ from the Materials Project"]}, "unpaired_electrons": {"0": 1, "-1": 0, "-2": 1}, "capture_of_a_carrier": {"charge_before": 0, "captures": "electron", "zero_phonon_line_eV": 1.1, "relaxation_energy_eV": 0.06, "mean_phonon_energy_meV": null, "huang_rhys_factor": null, "classical_barrier_to_nonradiative_capture_eV": null, "emission_peak_if_radiative_eV": 1.05, "emission_width_at_300_K_eV": 0.13}}, "ground_state": {"method": "r²SCAN+rVV10", "program": "our DFT code", "energy_above_hull_meV_per_atom": 0, "magnetic_order": "none"}, "notes_on_the_results": {"notes": ["Aligned by the mean electrostatic potential, HSE06's valence-band top lies 0.28 eV below r²SCAN+rVV10's, and its conduction-band bottom 0.18 eV above r²SCAN+rVV10's, whose gap is 1.02 eV with the supercell's settings. Unless it is said below, a deep level stays put while those edges move, so its depth changes by that edge's shift.", "With r²SCAN+rVV10, VASP also relaxed the states that are stable or nearly so in a larger supercell, of 114 atoms whose images lie 13.8 Å apart, and corrected them likewise. That changed their energies by −0.02 eV at +1, −0.10 eV at 0, −0.20 eV at −1 and −0.24 eV at −2. The results include those changes, while the structures, the relaxation that follows a capture and any other state's energy are the first cell's. Counting from the valence-band top, the first cell alone gave (0/−1) at 0.46 eV; (−1/−2) at 1.42 eV. A still larger cell might move the formation energy by up to as much again, either way.", "No positive state was found to be stable in the gap (though the crossing (+1/0) lies only 0.14 eV inside the valence band).", "At a charge of 0, with one unpaired electron and 83% of the atoms' spin on four Mo, it has 6 S at 2.42 to 2.49 Å, where Mo had 6 S at 2.40 Å. At a charge of −1, it has 6 S at 2.39 to 2.61 Å, where Mo had 6 S at 2.40 Å, and lies 0.3 Å off the site. At a charge of −2, with one unpaired electron, it has 6 S at 2.47 Å, where Mo had 6 S at 2.40 Å.", "At a charge of 0 the defect can capture an electron from the conduction-band bottom, which frees 1.10 eV. The atoms then move, by 1.9 amu^½ Å in mass-weighted distance, and give 0.06 eV to phonons, so the emission peaks at 1.05 eV. They relax too little within the cell for the phonons' energy to be told from noise, but by a classical estimate the band is 0.13 eV wide at half its height at 300 K. As it came, that energy is 25 meV, for a Huang–Rhys factor of 2.3, which is only for information. The two states' parabolas cross 4.9 eV up, which is the classical barrier to capture without light. Any error in HSE06's gap passes into these energies. With so little relaxation the barrier can't be told from noise either. In our tests in GaN, this method's emission peaks were 0.15 to 0.9 eV too low.", "That near the conduction-band bottom, and at so high a charge, (−1/−2) may not lie in the gap at all, given the error of the correction for the cell's size.", "These numbers aren't settled, and are only for information. With the Fermi level at the valence-band top, the formation energy came out at 3.32 eV at a charge of +1 and 7.08 eV at −3.", "The level (−1/−2) lies inside r²SCAN's own conduction band, and would leave the gap if it moved with that edge to HSE06's. Only the nearest neighbours are listed, so longer bonds may be left out.", "The functionals r²SCAN+rVV10, HSE06 and DD-RSH-CAM agree that this defect can turn negative (an acceptor level), but not on its charges: in r²SCAN+rVV10 it is stable at a charge of 0, −1 and −2; in HSE06 and DD-RSH-CAM at 0 and −1. A level counts here however deep it is, and needn't dope the crystal. The one level that can be compared is (0/−1): r²SCAN+rVV10, HSE06 and DD-RSH-CAM put it 25%, 24% and 24% of the way up their gaps, and differ by 1% of the gap. These results aren't independent: each hybrid starts from r²SCAN+rVV10's structures and spins and tries no other charge, and r²SCAN+rVV10 takes HSE06's band edges.", "Across a series of dopants on Mo's site in this crystal, r²SCAN+rVV10, HSE06 and DD-RSH-CAM agree on the trend of the levels that all three give as values. Among 20 dopants, 224 pairs of those levels have the same charges and lie at least 5% of the gap apart in some functional, and all three put 224 of these pairs in the same order. That leaves out any level that one of them doesn't settle, on which they may agree less. On whether a dopant can turn positive, negative, both or neither anywhere in the gap, they agree for 19 of the 20 whose stable charges all three give.", "The remaining notes are on the crystal's structure and ground state.", "At its size, the gap in r²SCAN+rVV10 is typically 20 to 40% too narrow, by our tests, and can be under half the real one."]}, "run_times": {"this_property": ["Our DFT code, r²SCAN single point, 2 runs (6 atoms): 4 s (98 k-points) and 9 s (432 k-points) on 4 vCPUs (Intel Xeon).", "Our DFT code, r²SCAN single point with band energies, 4 runs (6 atoms): from 7 s (98 k-points, bands at 8 k-points) to 11 s (98 k-points, bands at 79 k-points) on 4 vCPUs (Intel Xeon), summing to 34 s.", "Our DFT code, HSE06 single point with band energies (6 atoms, 243 k-points, bands at 4 k-points): 47 s on 16 vCPUs (Intel Xeon).", "Our DFT code, r²SCAN DFPT Γ-point phonons, permittivity and Born charges with their ground state (6 atoms, 243 k-points, further k-points of its own for the field's response): 12 s on 16 vCPUs (Intel Xeon).", "pydefect, finite-size charge corrections, 27 runs: 2 to 3 s each on 4 vCPUs (AMD EPYC), summing to 69 s.", "Its runs, timed or not, include those on the perfect crystal, and any on an element, but not those behind its hull of competing phases."]}}